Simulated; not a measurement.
{"step": "PF3* → PF2* + F*", "face": "β-Mo₂N(001)", "about": "Part of a network of reactions for the thermal atomic layer deposition of Mo2N on itself. The slab was cut from the crystal at rev-vdW-DF2's lattice (a = 4.244, c = 7.987 Å), and is 10.3 Å thick, with its lowest 67% of atoms held and Mo and N outermost. In rev-vdW-DF2 it had the lowest surface energy of 12 endings with the film's own formula, of 8 low-index faces that aren't polar, each in its smallest cell. In rev-vdW-DF2's tests of this slab with Cl, CO and an adatom, a finer k-mesh than the energies' moved an energy of adsorption by up to 0.03 eV (1.3%), a wider cell (where the site was the same) by 0.01 eV (0.4%), and more held layers by 0.01 eV (0.6%), where the percentages are of those energies' mean size. In rev-vdW-DF2 3.5% of the bulk crystal's phonon modes are imaginary, down to 125i cm⁻¹, so it may distort, though this slab didn't. By that functional's static energies this ending would take up more N wherever the film is stable, so a lone fragment here binds to a face that would probably be partly covered. Vibrations are taken on a rigid slab, so by the reduced mass the stretch of a bond to one of its N, other than H's, can be a quarter or more too low. The film is taken to be this form of the crystal, though it may grow in another, or be amorphous.", "method": "Plane-wave PAW DFT in our DFT code. rev-vdW-DF2 made the structures and vibrations, from starts that learned potentials proposed, and r²SCAN+rVV10, optB88-vdW and RPBE are single points on those structures. optB88-vdW is close kin to rev-vdW-DF2, so their agreement shows little, and RPBE has no dispersion, so it binds large fragments too weakly. A star marks what is adsorbed. Each fragment is alone in its cell on a clean face, where a film that grows is crowded and rough. Energies are electronic, with no zero-point energy unless they say so. The slab is Mo72N36, with its lowest 72 atoms held, in a cell of 1.08 nm² by 27.5 Å, with a dipole correction. Its k-mesh is 2×2 shifted for structures and 3×3 shifted for energies, which are extrapolated from a Gaussian smearing of 0.2 eV. Each energy had a search for lower electronic states. rev-vdW-DF2's also tested for a magnet, and the other methods have spin only where it found one. Wavenumbers are with the slab held still, so by the reduced mass the stretch of a bond to one of its atoms is too low, by up to about half where that atom is much the lighter. Reactants and products are each at their lowest found, and apart, from runs that aren't among those timed here. Free molecules and solids were relaxed in rev-vdW-DF2 too, in cells and meshes of their own, and each method has one cutoff for them and the slab. Atoms count as bonded within 1.22 times the sum of their covalent radii plus 0.1 Å, and hollows of different stacking aren't told apart.", "search": "The learned potential PET-MAD began 18 scans and 40 guesses with the bonds half made, and refined the lowest, which it also tried at 24 other places. Another learned potential climbed from 32 copies of the lowest tops. DFT tried 1 of the lowest paths, and a lower one may exist. Moves between sites and conformers are taken to be faster than the step. One calculator jumped between all these structures, which is the likely cause of any warning on its trajectory's energy.", "known_errors": ["Against 15 barriers of small molecules on Ru, Rh, Ir and NiAl, derived from measurements (three are those of functionals that match molecular beams, one of them RPBE), the mean absolute error was 0.41 eV (46% of the mean size) in rev-vdW-DF2, 0.50 (55%) in r²SCAN+rVV10, 0.35 (39%) in optB88-vdW and 0.16 (18%) in RPBE. On average rev-vdW-DF2 put the 7 from the gas 0.56 eV (77%) too low, the 5 splittings on the surface 0.29 eV (31%) too low and the 3 recombinations 0.28 eV (22%) too high. In rev-vdW-DF2, 29 differences between them of over 0.2 eV (0.87 on average) were 58% off, and 86% had the right sign. So rev-vdW-DF2 missed our pass mark (0.2 eV and 25%, with differences under 50% off and 85% right in sign). RPBE met it. Trends between faces are barely tested. No measured case had a halogen, a precursor or a large ligand, or was on Mo or a silicide.", "A random 162 steps were searched again on PET-MAD alone, about three times as hard and from another seed. In rev-vdW-DF2 its top was over 0.1 eV lower (about 14% of a typical barrier) in 24, and that much higher in 11. Only 10 of the lower ones were converged saddles that lead to the products, and those were at most 0.5 eV lower.", "As a test of the program alone, VASP made r²SCAN+rVV10 single points on the same structures for 1099 steps of smaller fragments without spin. Its barriers differed from our DFT code's by a mean 0.004 eV (0.6% of their mean size), and by at most 0.03."], "outcome": "On the lowest proposed path DFT found no saddle, and its start relaxed straight to the products. The top is no stationary point: DFT relaxed it with its reacting coordinates held where PET-MAD's path was highest, and with springs on any other bond within the adsorbate that was about to part.", "reaction_energy_eV": {"rev-vdW-DF2": -1.03, "r²SCAN+rVV10": -1.08, "optB88-vdW": -1.06, "RPBE": -0.96, "range": "0.12 eV, 12% of their mean size (0.05 eV without RPBE)", "signs": "agree"}, "in_rev-vdW-DF2": {"apart": {"PF3*": "F to 1 Mo; P to 2 Mo", "F*": "F to 1 Mo", "PF2*": "P to 3 Mo; F to 1 Mo"}, "along_the_path": {"top": {"eV_against_the_top_on_the_structures_mesh": 0.0, "parting_F1–P2_Å": 2.12, "bonded": "F to 1 Mo (×2); P to 4 Mo"}, "after": {"eV_against_the_top_on_the_structures_mesh": -1.45, "parting_F1–P2_Å": 3.08, "bonded": "F to 1 Mo (×2); P to 4 Mo"}}, "at_the_top": {"bonds_to_the_slab_Å": {"F1–Mo(s)": [2.05], "P2–Mo(s)": [2.46, 2.46, 2.53, 2.55], "F4–Mo(s)": [2.12]}, "own_bonds_Å": {"F1–P2": 2.12, "P2–F3": 1.6, "P2–F4": 1.94}, "bader_charge_e": -1.29, "bader_charges_e": {"F1": -0.67, "P2": 0.83, "F3": -0.78, "F4": -0.68}, "work_function_eV": {"clean": 4.15, "with_it": 4.94}, "d_band_centre_of_the_bonded_atoms_when_clean_eV": -0.3, "largest_move_of_a_slab_atom_Å": 0.14, "wavenumbers_cm-1": "142i 118i 144 163 191 203 223 289 315 444 494 764", "structure_Å": "F1 0.00 0.00 1.88; P2 1.40 -1.42 1.18; F3 1.38 -1.86 2.72; F4 2.64 -0.07 1.80; Mo(s) -0.09 -0.01 -0.17; Mo(s) -0.10 -2.89 -0.26; Mo(s) 2.83 0.05 -0.30; Mo(s) 2.78 -2.89 -0.23"}}, "notes": ["Past the top further bonds part, to give PF* + 2 F*, so the path doesn't end at the equation's products, and any backward rate follows only from detailed balance.", "No barrier was sought between the gas and its adsorbed state.", "In rev-vdW-DF2, r²SCAN+rVV10, optB88-vdW, RPBE the top lies below the reactants or the products, so the barrier is at least the rise to the higher of those."], "run_times": ["a search for a fragment's poses with the learned potential PET-MAD (112 atoms): 1,470 s on 16 vCPUs (Intel Xeon).", "a search for a step's saddles with the learned potential PET-MAD (112 atoms): 3,958 s on 16 vCPUs (Intel Xeon).", "rev-vdW-DF2 search for a saddle and its ends in our DFT code, with the learned potential PET-MAD choosing the steps (112 atoms): 1,919 s on 16 vCPUs (Intel Xeon).", "rev-vdW-DF2 relaxation of a slab in our DFT code (108 atoms): 56 s on 16 vCPUs (AMD EPYC).", "rev-vdW-DF2 single point on a slab in our DFT code, with a search for lower electronic states, 3 runs (108 to 112 atoms): 31 to 1,678 s each on 16 vCPUs (AMD EPYC, Intel Xeon).", "r²SCAN+rVV10 single point on a slab in our DFT code, with a search for lower electronic states, 2 runs (108 to 112 atoms): 227 to 361 s each on 16 vCPUs (AMD EPYC).", "optB88-vdW single point on a slab in our DFT code, with a search for lower electronic states, 2 runs (108 to 112 atoms): 95 to 124 s each on 16 vCPUs (AMD EPYC, Intel Xeon).", "RPBE single point on a slab in our DFT code, with a search for lower electronic states, 2 runs (108 to 112 atoms): 122 to 130 s each on 16 vCPUs (AMD EPYC, Intel Xeon).", "searches for saddles and their ends with a learned potential, and not DFT (112 atoms): 23 s on one shared H100.", "rev-vdW-DF2 force constants of an adsorbate by finite differences in our DFT code (112 atoms): 424 s on 16 vCPUs (AMD EPYC)."]}